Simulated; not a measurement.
{"formula": "CdCN2", "space_group": "R-3m", "property": "surface energy and band edges", "of": {"face": "(1 0 -1 4)", "termination": "N, with CdC at 0.79 Å beneath it as cut"}, "method": {"name": "r²SCAN on a slab, with HSE06 for the band edges that are marked so", "program": "dft", "known_error": "In our tests on ten faces, ionisation energies were on average 0.4 eV off in HSE06 and 0.8 in r²SCAN, and up to 1.1 and 1.7 too low (MgO), and seven faces' affinities 0.3 and 0.4 eV off on average, and up to 0.9 and 1.2; the surface energy is untested."}, "notes": ["The band edges are the crystal's own, and leave out the face's states in the gap.", "The cut breaks 17.8 Cd–N (2.37 Å) bonds per nm², for the two new faces together.", "The slab is bare and stoichiometric. A learned potential (PET-OMat) chose its cut and starting positions, from which r²SCAN relaxed it, with its middle held. A reconstruction may have been missed.", "The remaining notes are on the crystal's structure and ground state.", "The gap in r²SCAN is typically 20 to 30% too narrow, by our tests."], "values": {"surface_energy_J_per_m2": 0.81, "ionisation_energy_eV": 5.62, "electron_affinity_eV": 2.84, "ionisation_energy_hse06_eV": 6.07, "electron_affinity_hse06_eV": 2.44, "gap_at_face_eV": 2.35, "filled_surface_states_above_valence_top_eV": 0.14, "empty_surface_states_below_conduction_bottom_eV": 0.3, "tensile_surface_stress_averaged_over_directions_N_per_m": 0.0, "outer_atoms_move_out_from_slab_middle_A": {"N": -0.3}}, "structure": {"cell": {"a": 3.547, "c": 14.548}, "sites": [["Cd", "3a", 0, 0, 0], ["C", "3b", 0, 0, 0.5], ["N", "6c", 0, 0, 0.4156]], "relaxed_in": "r²SCAN", "starting_structure": "a measured one from the Crystallography Open Database", "slab": {"atoms": 40, "thickness_A": 23.5, "surface_cell": {"a": 3.55, "b": 6.35, "gamma": 90.0}}}, "ground_state": {"method": "r²SCAN", "program": "dft", "energy_above_hull_meV_per_atom": 0, "magnetic_order": "none"}, "run_times": {"this_property": ["The learned potential PET-OMat, first guess at the structure, which DFT may not use (4 atoms): 9 s on 4 vCPUs (Intel Xeon).", "The learned potential PET-OMat, screening and relaxations of candidate slabs, 3 runs (at most 128 atoms): from 58 s (1 face) to 3.8 min (14 faces) on 16 vCPUs (Intel Xeon), summing to 5.8 min.", "r²SCAN relaxation in a fixed cell, 6 runs (cell with vacuum): from 22 s (40 atoms, 12 k-points, 3 steps) to 66 s (28 atoms, 12 k-points, 5 steps) on 16 vCPUs, summing to 3.6 min.", "r²SCAN single point, 9 runs: from 3 s (4 atoms, 216 k-points) to 23 s (28 atoms, 24 k-points, cell with vacuum) on 4 vCPUs, summing to 1.7 min.", "r²SCAN single point, 3 runs (cell with vacuum): from 8 s (32 atoms, 24 k-points) to 24 s (40 atoms, 16 k-points) on 16 vCPUs, summing to 44 s.", "r²SCAN single point with band energies, 3 runs (cell with vacuum): from 24 s (40 atoms, 24 k-points, bands at 28 k-points) to 47 s (40 atoms, 16 k-points, bands at 29 k-points) on 16 vCPUs, summing to 1.8 min.", "r²SCAN single point with band energies (4 atoms, 196 k-points, bands at 1 k-point): 2 s on 4 vCPUs (AMD EPYC).", "HSE06 single point with band energies (4 atoms, 196 k-points, bands at 2 k-points): 8 s on 16 vCPUs (AMD EPYC).", "HSE06 single point, 3 runs (cell with vacuum): from 1.7 min (24 atoms, 12 k-points) to 1.7 min (28 atoms, 8 k-points) on 16 vCPUs, summing to 5.2 min.", "Together these used 4.7 vCPU-hours.", "These runs were for 3 cuts of its faces together."]}}